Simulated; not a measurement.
{"formula": "NbTeSe2", "space_group": "P2/m", "property": "band gap", "method": {"name": "HSE06, without phonons or spin–orbit coupling", "program": "dft", "known_error": "In our tests HSE06 closed several narrow gaps, of up to 0.3 eV, and an optical one of 0.75 eV. A zero can also be false where the real crystal has a lower symmetry."}, "notes": ["The calculation keeps the crystal's symmetry, so it could miss a gap that needs orbitals or charges to order, or atoms to pair."], "values": {"band_gap_eV": 0.0, "band_gap_with_spin_orbit_eV": null}, "structure": {"cell": {"a": 6.027, "b": 3.395, "c": 10.217, "beta": 100.44}, "sites": [["Nb", "1a", 0, 0, 0], ["Nb", "1e", 0.5, 0.5, 0], ["Te", "2m", 0.2278, 0, 0.5393], ["Se", "2m", 0.382, 0, 0.1667], ["Se", "2n", 0.1185, 0.5, 0.834]], "relaxed_in": "r²SCAN+rVV10", "starting_structure": "a calculated one from the Alexandria database"}, "ground_state": {"method": "r²SCAN+rVV10", "program": "dft", "energy_above_hull_meV_per_atom": 106, "band_gap_eV": 0.0, "band_gap_with_spin_orbit_eV": 0.0, "magnetic_order": "none"}, "notes_on_the_results": {"notes": ["HSE06 with spin–orbit coupling wasn't run, since so plain a metal would have no gap with it either."]}, "run_times": {"this_property": ["HSE06 single point with band energies (8 atoms, 80 k-points, bands at 14 k-points): 36 s on 16 vCPUs (AMD EPYC).", "HSE06 single point (8 atoms, 80 k-points): 18 s on 16 vCPUs (AMD EPYC).", "Together these used 14 vCPU-minutes."]}}